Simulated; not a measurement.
{"formula": "Ba4AsS2Br", "space_group": "P2/m", "property": "effective masses", "method": {"name": "r²SCAN+rVV10 without spin–orbit coupling or phonons, as the bare bands' conductivity masses, averaged over each edge's carriers at 300 K", "program": "The DFT code and BoltzTraP2 26.3.1"}, "notes": ["A carrier's mass is the harmonic mean over directions.", "The distance to the next band is the least at one k-point, among the states within 0.1 eV of the edge."], "caution": "Some of these results are doubtful; see the notes after them.", "values": {"electron_mass_mₑ": 0.43, "electron_masses_by_direction_mₑ": {"along b": 0.31, "along [101]": 0.33, "along [10−1]": 1.3}, "electron_density_of_states_mass_mₑ": 0.53, "effective_density_of_conduction_states_at_300_K_per_cm3": 9.7e+18, "conduction_bottom_at": "Γ", "distance_to_the_next_conduction_band_eV": 0.01, "hole_mass_mₑ": 0.71, "hole_masses_by_direction_mₑ": {"along b": 0.31, "at 2° from [101]": 1.2, "at 2° from [10−1]": 7.4}, "hole_density_of_states_mass_mₑ": 1.1, "effective_density_of_valence_states_at_300_K_per_cm3": 2.9e+19, "valence_top_at": "Γ", "distance_to_the_next_valence_band_eV": 0.28}, "structure": {"cell": {"a": 7.989, "b": 4.633, "c": 7.975, "beta": 108.92}, "sites": [["Ba", "2m", 0.2676, 0, 0.7694], ["Ba", "2n", 0.2561, 0.5, 0.2425], ["As", "1a", 0, 0, 0], ["S", "1e", 0.5, 0.5, 0], ["S", "1g", 0.5, 0, 0.5], ["Br", "1f", 0, 0.5, 0.5]], "relaxed_in": "r²SCAN+rVV10", "starting_structure": "a calculated one from the Alexandria database"}, "ground_state": {"method": "r²SCAN+rVV10", "program": "dft", "energy_above_hull_meV_per_atom": 34, "magnetic_order": "none"}, "notes_on_the_results": {"notes": ["The gap of these bands, 0.54 eV, is well under HSE06's with spin–orbit coupling, 0.94, so their edges may be other states than the real ones, or have other shapes.", "The remaining notes are on the crystal's structure and ground state.", "At its size, the gap in r²SCAN+rVV10 is typically 20 to 40% too narrow, by our tests, and can be under half the real one."], "on_the_method": {"known_error": "These bands' gap is far from HSE06's, which our tests don't cover, and a light band's mass can then be off by a factor of two or more."}}, "run_times": {"this_property": ["r²SCAN+rVV10 single point with band energies, 6 runs (8 atoms, 80 k-points): from 6 s (bands at 47 k-points) to 16 s (bands at 320 k-points) on 16 vCPUs, summing to 70 s.", "BoltzTraP2, band interpolation and Boltzmann transport (8 atoms, 4 bands, 594 irreducible k-points): 27 s on 4 vCPUs (AMD EPYC).", "Together these used 20 vCPU-minutes."]}}